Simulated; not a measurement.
{"formula": "Lu5Y11O24", "space_group": "P1", "property": "band gap under pressure", "method": {"name": "r²SCAN, from cells of slightly less and more volume with the shape and atoms relaxed, at 0 K", "program": "dft", "known_error": "In our tests of r²SCAN on nine mostly stiff crystals without moments, the gap's dE/d ln V was on average 1.0 eV from the measured one and its dE/dP 7 meV per GPa, though a soft crystal's error per GPa can be many times that."}, "notes": ["The remaining notes are on the crystal's structure and ground state.", "The gap in r²SCAN is typically 20 to 30% too narrow, by our tests."], "values": {"gap_slope_with_pressure_meV_per_GPa": 19.5, "gap_slope_with_log_volume_eV": -3.0, "least_direct_gap_slope_with_log_volume_eV": -3.02, "hydrostatic_bulk_modulus_GPa": 154}, "structure": {"cell": {"a": 9.115, "b": 9.115, "c": 9.115, "alpha": 109.45, "beta": 109.45, "gamma": 109.4}, "sites": [["Lu", "1a", 0, 0, 0], ["Lu", "1a", 0.0328, 0.2825, 0.8169], ["Lu", "1a", 0.2815, 0.8155, 0.0325], ["Lu", "1a", 0.4669, 0.7828, 0.7516], ["Lu", "1a", 0.5298, 0.2812, 0.3147], ["Y", "1a", 0.2167, 0.2501, 0.5328], ["Y", "1a", 0.2493, 0.5306, 0.283], ["Y", "1a", 0.2503, 0.0333, 0.7861], ["Y", "1a", 0.4978, 0.5647, 0.0641], ["Y", "1a", 0.4998, 0.0636, 0.5643], ["Y", "1a", 0.717, 0.7511, 0.5342], ["Y", "1a", 0.7473, 0.0324, 0.2807], ["Y", "1a", 0.7506, 0.5329, 0.7824], ["Y", "1a", 0.782, 0.3127, 0.0326], ["Y", "1a", 0.9677, 0.7827, 0.2491], ["Y", "1a", 0.9994, 0.5007, 0.5035], ["O", "1a", 0.0117, 0.2587, 0.0535], ["O", "1a", 0.0208, 0.5737, 0.2941], ["O", "1a", 0.0229, 0.763, 0.0204], ["O", "1a", 0.2082, 0.7625, 0.7557], ["O", "1a", 0.2177, 0.9899, 0.513], ["O", "1a", 0.2339, 0.5641, 0.0402], ["O", "1a", 0.2641, 0.5053, 0.5282], ["O", "1a", 0.2806, 0.0761, 0.058], ["O", "1a", 0.2895, 0.3028, 0.8152], ["O", "1a", 0.477, 0.486, 0.2706], ["O", "1a", 0.4789, 0.3035, 0.5402], ["O", "1a", 0.4873, 0.8014, 0.512], ["O", "1a", 0.5052, 0.0184, 0.3097], ["O", "1a", 0.5179, 0.7932, 0.0088], ["O", "1a", 0.5205, 0.0599, 0.8253], ["O", "1a", 0.7062, 0.52, 0.0094], ["O", "1a", 0.7186, 0.7767, 0.7992], ["O", "1a", 0.7342, 0.262, 0.2416], ["O", "1a", 0.7602, 0.8047, 0.3249], ["O", "1a", 0.7842, 0.2921, 0.7715], ["O", "1a", 0.7892, 0.5424, 0.5531], ["O", "1a", 0.9763, 0.27, 0.5562], ["O", "1a", 0.9788, 0.0036, 0.7436], ["O", "1a", 0.9885, 0.0451, 0.2478]], "relaxed_in": "r²SCAN", "starting_structure": "a guess, made by putting other elements into another crystal's structure, and relaxing or resizing it with learned potentials"}, "ground_state": {"method": "r²SCAN", "program": "dft", "energy_above_hull_meV_per_atom": 2, "band_gap_eV": 4.46, "magnetic_order": "none"}, "notes_on_the_results": {"notes": ["With 2% less and more volume (steps of 0.02 in ln V), and the shape and atoms relaxed, the pressure changes by +3.21 and −2.94 GPa, which is a bulk modulus of 154 GPa. Each 1% of volume changes a by 0.33%, b by 0.33% and c by 0.34%, and the angles too.", "The r²SCAN gap changes by +59 meV when squeezed and by −61 meV when stretched, so dE/d ln V is −3.00 eV and dE/dP is 19.5 meV per GPa.", "The gap stays direct, so the least direct gap has nearly the same slope."]}, "run_times": {"this_property": ["r²SCAN relaxation in a fixed cell, 9 runs (40 atoms, 4×4×4 k-mesh): from 94 s (3 steps) to 2.5 min (4 steps) on 16 vCPUs (AMD EPYC), summing to 18 min.", "r²SCAN single point with band energies, 3 runs (40 atoms, 3×3×3 k-mesh, bands at 53 k-points): 50 to 57 s each on 16 vCPUs (AMD EPYC), summing to 2.6 min.", "Together these used 5.6 vCPU-hours."]}}